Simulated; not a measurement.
{"formula": "Ag2HgSiSe4", "space_group": "I-42m", "property": "vacancy", "of": {"defect": "Ag vacancy", "charge": 0}, "method": {"name": "r²SCAN+rVV10 supercell, relaxed in a fixed cell", "program": "dft", "known_error": "In 25 pure metals the vacancy's energy was 0.3 eV from the measured one on average and up to 1.1 eV off, and five vacancies other than O's in compounds with a gap were 0.2 to 1.1 eV too low; no alloy or metallic compound was checked, and of magnetic compounds only two oxides, whose O vacancies were 0.3 and 0.9 eV too high."}, "notes": ["It is in a supercell of 64 atoms that repeats every 11.6 Å.", "In the compound the chemical potential of Ag is at most its element's, and wherever it is lower, the vacancy costs less by as much.", "This functional tends to spread holes that may really be localised, with a distortion and a deep level, and no starting structure was made to localise a single one.", "Only the neutral defect was calculated, though in a crystal with a gap a charged one may cost less.", "The values leave out spin–orbit coupling.", "The remaining notes are on the crystal's structure and ground state.", "r²SCAN+rVV10 puts Cu's and Ag's filled d levels too high, so such a compound's gap is typically 0.6 to 1.1 eV too narrow, and can close."], "caution": "Some of these results are doubtful; see the notes after them.", "values": {"formation_energy_with_its_atom_put_in_its_element_eV": 0.23, "the_same_with_no_atom_moved_eV": 0.79, "element_as": "fcc Ag (space group Fm-3m)", "change_of_net_moment_muB": null}, "structure": {"cell": {"a": 5.823, "c": 11.99}, "sites": [["Ag", "4d", 0, 0.5, 0.25], ["Hg", "2a", 0, 0, 0], ["Si", "2b", 0, 0, 0.5], ["Se", "8i", 0.2201, 0.2201, 0.3835]], "relaxed_in": "r²SCAN+rVV10", "starting_structure": "a calculated one, made by putting other elements into a structure from the Materials Project or the Crystallography Open Database and relaxing it with the learned potential PET-OMat"}, "ground_state": {"method": "r²SCAN+rVV10", "program": "dft", "energy_above_hull_meV_per_atom": 29, "magnetic_order": "none"}, "notes_on_the_results": {"notes": ["Relaxing moves the nearest atoms: 4 Se by 0.27 Å inwards.", "It has no moment in this cell, where both spins share an odd number of electrons equally, though a lone vacancy would have at least one unpaired. The crystal's gap in r²SCAN+rVV10 is 0.31 eV, and the vacancy leaves 1.0 holes in the valence band or near it. Electrons or holes crowd the band of so small a cell, and an estimate of that, 0.14 eV, has been taken off the energy. Even so, the vacancy's energy can lie 0.5 eV from a lone one's.", "A learned potential (PET-OMat) gave DFT its first guess, and found no other low minimum by pushing the atoms around this vacancy. From the undistorted crystal, DFT reached the same energy."]}, "run_times": {"this_property": ["The learned potential PET-OMat, relaxations of a supercell with a vacancy (63 atoms, 1 defect position): 38 s on 16 vCPUs (AMD EPYC).", "r²SCAN+rVV10 relaxation in a fixed cell, 3 runs (9 k-points): from 60 s (63 atoms, 5 steps) to 66 s (63 atoms, 6 steps) on 16 vCPUs (Intel Xeon), summing to 3.1 min.", "r²SCAN+rVV10 single point, 6 runs (63 atoms): from 43 s (9 k-points) to 83 s (9 k-points, spin-polarised) on 16 vCPUs, summing to 5.7 min.", "r²SCAN+rVV10 single point (8 atoms, 72 k-points): 7 s on 4 vCPUs (Intel Xeon 6975P-C).", "Together these used 2.5 vCPU-hours.", "Its runs, timed or not, include those on the perfect crystal, but not any shared ones behind its element's energy."]}}